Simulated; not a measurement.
{"formula": "Na4La3NpTe8", "space_group": "R-3m", "property": "Mössbauer parameters", "of": {"nucleus": "237Np"}, "method": {"name": "r²SCAN+rVV10", "program": "dft", "known_error": "In our tests its isomer shifts missed 6 measured ones by 6 mm/s on average, of a range of 92."}, "notes": ["The parameters are for atoms at rest. They are calculated with harder PAW data than usual. Velocities are for the γ ray of 59.54 keV. The coupling is eQVzz, for the ground level's tabulated quadrupole moment Q of +3886 mb (Stone, IAEA, INDC(NDS)-0833, 2021).", "The isomer shift is against NpAl₂, from the density at the nucleus by a straight line that is fitted to the measured shifts of 6 sites. So few sites, of which only one is in a metal, make the known error itself unsure. The one of Np(VI) was missed by 16 mm/s when it was left out of the fit. We haven't compared this nucleus's calculated couplings with measured ones.", "Spin–orbit coupling is left out, which can move the gradients at and beside Np and Te. In our tests it moved some heavy elements' by next to nothing, and Bi's in Bi₂Se₃ by over half.", "The gradients are those of the magnetic state, whose order, uneven filling of the orbitals or slight distortion can give a site a gradient or an asymmetry that the structure's symmetry forbids.", "The remaining notes are on the crystal's structure and ground state.", "A partly filled 5f shell has several states in r²SCAN, and a calculation can end in one that is up to 0.1 eV per atom above the lowest, with another gap and another ranking of the magnetic orders.", "The ground state's moments on neptunium are the spins alone, without the orbital moments that spin–orbit coupling brings. The real moments on neptunium, and their order, may be quite different, or they may vanish.", "The ground state's two gaps alone don't show whether spin–orbit coupling has inverted the bands.", "With moments on an open 5f shell, the gap in r²SCAN+rVV10 was typically one to two thirds of HSE06's in our tests, both without spin–orbit coupling, which may narrow them.", "With spin–orbit coupling a gap in r²SCAN+rVV10 is usually too narrow, unless the bands are inverted, so it needn't be nearer the real one than the gap without.", "r²SCAN+rVV10 can choose the wrong magnetic order, or give one to a crystal that really has none."], "caution": "The crystal's structure or ground state is in some doubt; see the notes after the results.", "values": {"sites": {"Np": {"isomer_shift_mm_per_s": 24, "quadrupole_coupling_mm_per_s": null}}}, "structure": {"cell": {"a": 9.192, "c": 22.152}, "sites": [["Na", "3a", 0, 0, 0], ["Na", "9e", 0.5, 0, 0], ["La", "9d", 0.5, 0, 0.5], ["Np", "3b", 0, 0, 0.5], ["Te", "6c", 0, 0, 0.249], ["Te", "18h", 0.1645, 0.8355, 0.5813]], "relaxed_in": "r²SCAN+rVV10", "starting_structure": "a calculated one from the Alexandria database"}, "ground_state": {"method": "r²SCAN+rVV10", "program": "dft", "energy_above_hull_meV_per_atom": 1, "magnetic_order": "ferromagnetic", "kind_of_order_is_decided_in_this_method": false}, "notes_on_the_results": {"notes": ["At Np the calculation gives a quadrupole coupling eQVzz of +8.95 mm/s, from Vzz = +4.57 along c and η = 0, with Vzz in 10²¹ V/m².", "No quadrupole coupling is given as a value, since the f shell may be partly filled, and this calculation can't be relied on for which of its orbitals are filled.", "No hyperfine field is given, since at Np it usually comes mostly from the 5f electrons' orbital moment, which needs spin–orbit coupling.", "The remaining notes are on the crystal's structure and ground state.", "The magnetic order is undecided, since the lowest states are too close to rank with confidence.", "The gap depends on the order: in r²SCAN+rVV10 and on the same k-points, another state, with opposed spins and no net moment, has a gap that is 0.08 eV wider.", "The magnetic order is in doubt, since the runs that ranked the orders may have filled the orbitals differently."]}, "run_times": {"this_property": ["r²SCAN+rVV10 single point with electric field gradients (16 atoms, 4×4×4 k-mesh, spin-polarised, 800 eV cutoff): 3.3 min on 16 vCPUs (Intel Xeon)."]}}